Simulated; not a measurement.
{"formula": "Ti3PdO", "space_group": "Cmcm", "property": "plasma frequency and Fermi velocity", "method": {"name": "r²SCAN", "program": "The DFT code and BoltzTraP2 26.3.1", "known_error": "In our tests on 28 metals, its plasma frequencies missed the measured ones by 13% in the median and were mostly too high, most of all in the magnets Fe and FeSn, at 1.7 and 2.6 times the measured."}, "notes": ["BoltzTraP2 interpolated the bands from 264 irreducible k-points. The sums over the Fermi surface are at 300 K, without spin–orbit coupling. The plasma frequency is Drude's, unscreened. All electrons are taken to have one mean free path λ, which isn't calculated. Correlations that make electrons heavier are left out."], "caution": "The crystal's structure or ground state is in some doubt; see the notes after the results.", "structure": {"cell": {"a": 3.078, "b": 10.642, "c": 8.323}, "sites": [["Ti", "4c", 0, 0.0445, 0.25], ["Ti", "8f", 0, 0.3739, 0.0492], ["Pd", "4c", 0, 0.7506, 0.25], ["O", "4a", 0, 0, 0]], "relaxed_in": "r²SCAN", "starting_structure": "a calculated one from the Open Quantum Materials Database"}, "values": {"plasma_frequency_eV": 2.88, "rms_fermi_velocity_1e5_m_per_s": 2.48, "resistivity_times_mean_free_path_1e-16_ohm_m2": 15.6, "lowest_plasma_frequency_eV": 2.18, "highest_plasma_frequency_eV": 3.42, "resistivity_times_mean_free_path_along_best_axis_1e-16_ohm_m2": 11.8, "resistivity_times_mean_free_path_along_worst_axis_1e-16_ohm_m2": 23.9}, "ground_state": {"method": "r²SCAN", "program": "dft", "energy_above_hull_meV_per_atom": 27, "magnetic_order": "none"}, "notes_on_the_results": {"notes": ["The plasma frequency is 3.42 eV along a, 2.92 along c and 2.18 along b, with a root mean square of 2.88. On their own k-mesh, these sums have 0.70 states per eV and atom at the Fermi level.", "The resistivity times λ is 11.8 × 10⁻¹⁶ Ω m² along a, 15.1 along c and 23.9 along b, with a harmonic mean of 15.6.", "The remaining notes are on the crystal's structure and ground state.", "Another structure of this formula, one from the Materials Project in space group I4/mcm, lies 7 meV per atom below the crystal."]}, "run_times": {"this_property": ["r²SCAN single point with band energies, 3 runs (10 atoms, 432 k-points): from 12 s (bands at 120 k-points) to 21 s (bands at 264 k-points) on 16 vCPUs (Intel Xeon), summing to 52 s.", "BoltzTraP2, band interpolation and Boltzmann transport, 2 runs (10 atoms, 8 bands): 3 s (120 irreducible k-points) and 4 s (264 irreducible k-points) on 4 vCPUs (AMD EPYC).", "Together these used 14 vCPU-minutes."]}}